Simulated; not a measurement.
{"formula": "BaCoOS", "space_group": "Cmcm", "property": "core-level shift in X-ray photoemission", "of": {"line": "O 1s", "reference": "IrO₂, in space group 136"}, "method": {"name": "r²SCAN without spin–orbit coupling, with a core electron taken out of one atom in a supercell of 32 atoms, and the valence electrons relaxed (ΔSCF). Our own script subtracts the reference crystal's result", "program": "VASP 6.6.1, with our DFT code and pydefect 0.10.1 for a charged supercell's images", "known_error": "Our only tests on magnets were ten lines of Fe, Co, Ni, NiO, Co₃Sn₂S₂, CuBi₂O₄ and VN (to which r²SCAN gives moments), of which divalent Cu's lay 1.5 eV below the measured one, and the others from 0.7 below to 0.4 above, while in ionic oxides without moments most lines were about 1 eV too high."}, "notes": ["The spins were started in the crystal's antiferromagnetic order. The reference, IrO₂, is calculated with no moments allowed, so any shift includes what the moments themselves do.", "The hole leaves the supercell charged. The screening part includes a correction of +0.38 eV for its periodic images, with the electrons' permittivity of 6.1 to 7.0 that our DFT code gives in PBEsol+U.", "Counted from the valence band's top, as the known error's measurements of such crystals are too, a shift tells as much of that top as of the atom's charge. Counted from the Fermi level, as most spectra are, the line would lie higher by up to that top's real distance from the conduction band. The top is r²SCAN's, whose error differs between kinds of state, so a small shift between two crystals with unlike tops may be the functional's.", "A positive shift is a higher binding energy than the reference's. The initial-state part is from the level's depth in the ground state, and the screening part is positive where the hole is screened less well than in the reference. Satellites, vibrations and surfaces are left out.", "The level's depth is from the crystal's own cell, and the screening part from two runs of the supercell with the same settings, with the hole and without. There the hole's atom is a species of its own, and the others may have softer PAW files.", "The reference was calculated at its measured structure.", "The remaining notes are on the crystal's structure and ground state.", "r²SCAN can choose the wrong magnetic order, or give one to a crystal that really has none.", "r²SCAN puts the magnetic metals Cr, Fe and Co too low in energy beside many of their compounds, so this crystal's energy above the hull may be too high."], "caution": "The crystal's structure or ground state is in some doubt; see the notes after the results.", "values": {"binding_energy_from_the_valence_band_top_eV": 529.14, "binding_energy_shift_eV": -0.86, "initial_state_part_eV": -1.59, "screening_part_eV": 0.73, "counted_from": "the valence band's top", "reference_counted_from": "the Fermi level"}, "structure": {"cell": {"a": 3.961, "b": 12.708, "c": 6.089}, "sites": [["Ba", "4c", 0, 0.386, 0.25], ["Co", "4c", 0, 0.0939, 0.25], ["O", "4a", 0, 0, 0], ["S", "4c", 0, 0.6874, 0.25]], "relaxed_in": "r²SCAN", "starting_structure": "a calculated one from the Materials Project"}, "ground_state": {"method": "r²SCAN", "program": "our DFT code", "energy_above_hull_meV_per_atom": 15, "magnetic_order": "antiferromagnetic"}, "notes_on_the_results": {"notes": ["The remaining notes are on the crystal's structure and ground state.", "Without a U, the gap in r²SCAN of a compound with moments on an open d shell can be several times too narrow."]}, "run_times": {"this_property": ["Our DFT code, PBEsol+U DFPT permittivity and Born charges with their ground state (16 atoms, 60 k-points, further k-points of its own for the field's response, spin-polarised): 60 s on 16 vCPUs (Intel Xeon).", "pydefect, image-charge correction: 2 s on 4 vCPUs (AMD EPYC).", "Its runs, timed or not, include those on its reference."]}}